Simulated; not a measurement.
{"formula": "CsOsOBr4", "space_group": "C2/m", "property": "orbital make-up of the electronic states", "method": {"name": "r²SCAN+rVV10, with Löwdin's projections of the states", "program": "our DFT code", "known_error": "In our tests on 61 crystals, our DFT code and VASP agreed within 0.05 eV on a centre and 1 point on a share nine times in ten, but another choice of orbitals often changes a share by 10 to 60% of itself, and typically moves a centre by 0.1 eV, or by 0.3 for an early metal's d and 0.7 for a metal's p."}, "notes": ["Our DFT code projects the states on free atoms' orbitals, made orthogonal by Löwdin's method, and our own script averages over energy, so counts and shares are approximate.", "The values leave out spin–orbit coupling.", "The remaining notes are on the crystal's structure and ground state.", "Without a U, the gap in r²SCAN+rVV10 of a compound with moments on an open d shell can be several times too narrow.", "r²SCAN+rVV10 can choose the wrong magnetic order, or give one to a crystal that really has none."], "caution": "The crystal's structure or ground state is in some doubt; see the notes after the results.", "structure": {"cell": {"a": 12.886, "b": 3.769, "c": 8.432, "beta": 110.66}, "sites": [["Cs", "2a", 0, 0, 0], ["Os", "2d", 0, 0.5, 0.5], ["O", "2c", 0, 0, 0.5], ["Br", "4i", 0.346, 0, 0.2145], ["Br", "4i", 0.3593, 0, 0.6379]], "relaxed_in": "r²SCAN+rVV10", "starting_structure": "a calculated one from the Open Quantum Materials Database"}, "values": {"filled_shells": null, "shares_of_the_band_edges_percent": null}, "ground_state": {"method": "r²SCAN+rVV10", "program": "our DFT code", "energy_above_hull_meV_per_atom": 53, "magnetic_order": "antiferromagnetic"}, "notes_on_the_results": {"notes": ["A run for this analysis departs from the ground state's: a moment differs by 0.75 μB and the bands overlap by at least 0.07 eV where they had a gap of 0.09, though this report still divides filled states from empty ones at the valence-band top. So one of the two isn't converged, or they are in different states. For that reason its figures, which follow, don't count as the crystal's values. Filled states per atom, of the shells that this analysis covers, with their centre, and in brackets their mean energies around the 10% and the 90% mark: Cs 5p, 6.0 electrons at −7.72 eV (−8.33 to −7.01); Os 5d, 6.2 electrons at −3.45 eV (−6.65 to −0.23); O 2p, 4.7 electrons at −5.40 eV (−8.37 to −1.86); Br 4p, 5.4 electrons at −2.33 eV (−4.74 to −0.78). Energies are from the valence-band top, and states are counted down to −12 eV, or −17 for Cs 5p. A shell may have gaps between its marks, and a little weight in a distant band can pull either one far out.", "A run for this analysis departs from the ground state's: a moment differs by 0.75 μB and the bands overlap by at least 0.07 eV where they had a gap of 0.09, though this report still divides filled states from empty ones at the valence-band top. So one of the two isn't converged, or they are in different states. For that reason its figures, which follow, don't count as the crystal's values. States within 0.3 eV of the valence-band top: 53% Br 4p, 41% Os 5d and 5% O 2p. The highest filled state itself is 57% Br 4p, 40% Os 5d and 3% in other orbitals. States within 0.3 eV of the conduction-band bottom: 51% Os 5d, 29% Br 4p and 17% O 2p. The lowest empty state itself is 75% Br 4p and 24% Os 5d. The analysis covers only Os 5d, O 2p and Br 4p, so any other shell, such as the s of Cs and Os, counts among the other orbitals, however large its part.", "The remaining notes are on the crystal's structure and ground state.", "The crystal's strongest bonds, judged by their lengths, formed layers before its relaxation, and now form a three-dimensional network.", "The ground state leaves out spin–orbit coupling, which is strong on Os, and can change or remove the moments, and with them the order and any gap.", "A further run with spin–orbit coupling ended with markedly other moments than the ground state's, which may or may not be the coupling's doing."]}, "run_times": {"this_property": ["Our DFT code, r²SCAN+rVV10 single point with density of states, 4 runs (14 atoms, 504-point k-mesh for the density of states, spin-polarised): from 3.6 min (252 k-points) to 8.7 min (80 k-points) on 16 vCPUs (Intel Xeon), summing to 25 min."]}}